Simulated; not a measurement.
{"formula": "Ag2CoTi2S6", "space_group": "C2/m", "property": "a calculation that gave no result", "of": {"calculation": "magnetocrystalline anisotropy", "settings": {"functional": "r2SCAN", "self-consistent": false}}, "method": {"name": "magnetocrystalline anisotropy, for the crystal as relaxed in r²SCAN", "program": "dft"}, "notes": ["The remaining notes are on the crystal's structure and ground state.", "r²SCAN can choose the wrong magnetic order, or give one to a crystal that really has none."], "caution": "The crystal's structure or ground state is in some doubt; see the notes after the results.", "structure": {"cell": {"a": 5.884, "b": 10.367, "c": 7.259, "beta": 96.84}, "sites": [["Ag", "4g", 0, 0.1488, 0], ["Co", "2c", 0, 0, 0.5], ["Ti", "4h", 0, 0.3527, 0.5], ["S", "4i", 0.3417, 0, 0.7015], ["S", "8j", 0.1252, 0.1606, 0.322]], "relaxed_in": "r²SCAN", "starting_structure": "a calculated one from the Alexandria database"}, "ground_state": {"method": "r²SCAN", "program": "dft", "energy_above_hull_meV_per_atom": 70, "magnetic_order": "antiferromagnetic"}, "notes_on_the_results": {"notes": ["The anisotropy is not settled, since second variation couldn't be solved, and self-consistent runs alone aren't made for an order of so low a symmetry. The finest k-mesh has 36 points, with a smearing of 0.05 eV.", "The remaining notes are on the crystal's structure and ground state.", "Without a U, the gap in r²SCAN of a compound with moments on an open d shell can be several times too narrow."]}, "run_times": {"this_calculation": ["r²SCAN single point with force-theorem magnetic anisotropy, stopped by an error (22 atoms, 36 k-points, spin-polarised): 87 s on 16 vCPUs (AMD EPYC).", "r²SCAN single point (22 atoms, 36 k-points, spin-polarised): 48 s on 16 vCPUs (AMD EPYC).", "pymatgen, Ewald sums of magnetic dipoles: 1 s on 4 vCPUs (AMD EPYC).", "Together these used 36 vCPU-minutes."]}}